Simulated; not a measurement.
{"formula": "HfTi6Sn6", "space_group": "P6/mmm", "property": "relaxed structure and formation energy", "method": {"name": "r²SCAN", "program": "dft", "known_error": "On alloys and other crystals with few anions or none in our tests, it missed measured formation enthalpies by 0.05 eV per atom and volumes by 1.5% on average. Its competing phases and elements may have used any of our builds. Put on one zero, their energies agreed within 0.13 meV per atom in nine of ten, but about one magnetic run in fifty ended in another state."}, "notes": ["A learned potential took the relaxation's first steps, and DFT finished it. No distortion of lower symmetry was looked for, except any that an order of spins or orbitals brings, so the crystal may be unstable against one.", "The values with spin–orbit coupling rest on a further run, with no atom moved and the spins started along c. All the others leave it out.", "The hull is built from a list of measured and predicted phases of these elements, in the same method. Most of those were relaxed by a learned potential and then loosely by DFT, which in a few left the potential's cell as it was.", "In our tests the cohesive energies of 22 transition metals missed by 0.4 eV per atom on average, and a compound carries its elements' errors in proportion.", "The states at the Fermi level are averaged over about 0.1 eV.", "A label such as Sn1 counts that element's sites, in the structure's order.", "The formation energy is relative to hcp Hf, ω-Ti (lower in r²SCAN than its usual form) and grey Sn.", "Our list of phases has no other structure of this formula, so none was compared.", "r²SCAN puts grey tin, the reference for Sn, about 0.1 eV per atom too far below white tin, the metal (against the real difference in Mehl et al., arXiv:2010.07168). So a metal's formation energy can be about 0.1 eV too high for each Sn atom, as our fit to measured intermetallics also finds, with a wide scatter. That changes its energy above the hull only where elemental Sn is a competing phase.", "r²SCAN can give a metal moments that are too large, or that the real one lacks, and can choose the wrong order."], "structure": {"cell": {"a": 5.662, "c": 9.521}, "sites": [["Hf", "1a", 0, 0, 0], ["Ti", "6i", 0.5, 0, 0.2462], ["Sn", "2c", "1/3", "2/3", 0], ["Sn", "2d", "1/3", "2/3", 0.5], ["Sn", "2e", 0, 0, 0.3132]], "relaxed_in": "r²SCAN", "before_relaxation": {"source": "a calculated one from the Alexandria database", "space_group": "P6/mmm", "cell": {"a": 5.641, "c": 9.611}, "sites": [["Hf", "1a", 0, 0, 0], ["Ti", "6i", 0.5, 0, 0.2451], ["Sn", "2c", "1/3", "2/3", 0], ["Sn", "2d", "1/3", "2/3", 0.5], ["Sn", "2e", 0, 0, 0.3093]]}}, "values": {"formation_energy_eV_per_atom": -0.393, "energy_above_hull_meV_per_atom": 6, "cohesive_energy_eV_per_atom": 4.55, "band_gap_eV": 0.0, "states_at_fermi_level_per_eV_per_atom": 0.48, "unenhanced_sommerfeld_coefficient_mJ_per_K2_per_mol_of_atoms": 1.12, "density_g_per_cm3": 7.4, "volume_Å3_per_atom": 20.33, "magnetic_order": "antiferromagnetic", "kind_of_order_is_decided_in_this_method": true, "net_moment_μB_per_formula_unit": 0.0, "formation_energy_with_spin_orbit_eV_per_atom": -0.392, "band_gap_with_spin_orbit_eV": 0.0, "states_at_fermi_level_with_spin_orbit_per_eV_per_atom": 0.47, "dimensions_of_bonding": 3, "is_polar": false, "nearest_neighbours_Å": {"Ti–Ti": 2.83, "Ti–Sn": 2.86, "Hf–Sn": 2.98}, "neighbours": {"Hf": "8 Sn (2 at 2.98 and 6 at 3.27 Å)", "Ti": "4 Ti at 2.83 Å and 6 Sn (2 at 2.86, 2 at 2.90 and 2 at 2.92 Å)", "Sn1": "6 Ti at 2.86 Å, 3 Sn at 3.27 Å and 3 Hf at 3.27 Å", "Sn2": "6 Ti at 2.92 Å and 3 Sn at 3.27 Å", "Sn3": "6 Ti at 2.90 Å, 1 Hf at 2.98 Å and 1 Sn at 3.56 Å"}, "shortest_distances_of_other_pairs_Å": {"Hf–Ti": 3.68}, "lowest_mixture_of_other_formulas": [{"formula": "Ti6Sn5", "space_group": "P6_3/mmc", "share_of_atoms": 0.635, "formation_energy_eV_per_atom": -0.397, "structure_is_from": "the Materials Project"}, {"formula": "Hf3Ti2Sn3", "space_group": "P6_3/mcm", "share_of_atoms": 0.205, "formation_energy_eV_per_atom": -0.482, "structure_is_by_analogy": true}, {"formula": "Ti2Sn3", "space_group": "Cmce", "share_of_atoms": 0.16, "formation_energy_eV_per_atom": -0.303, "structure_is_from": "the Materials Project"}], "energy_above_that_mixture_meV_per_atom": 6}, "run_times": {"relaxation_and_ground_state": ["The learned potential PET-MAD, first guess at the structure, which DFT may not use (13 atoms): 16 s on 4 vCPUs (AMD EPYC).", "r²SCAN single point, 5 runs (13 atoms): from 11 s (196 k-points, light settings) to 30 s (196 k-points, spin-polarised, light settings) on 4 vCPUs, summing to 1.8 min.", "r²SCAN single point, 14 runs (spin-polarised): from 16 s (13 atoms, 196 k-points, light settings) to 2.7 min (26 atoms, 96 k-points, light settings) on 16 vCPUs (AMD EPYC), summing to 9.3 min.", "r²SCAN relaxation, 2 runs (13 atoms, spin-polarised): 16 s (196 k-points, 5 steps) and 35 s (486 k-points, 4 steps) on 16 vCPUs (AMD EPYC).", "r²SCAN single point with band energies (26 atoms, 243 k-points, bands at 57 k-points, spin-polarised): 49 s on 16 vCPUs (AMD EPYC).", "r²SCAN single point with density of states (26 atoms, 50 k-points, 400-point k-mesh for the density of states, spin-polarised): 30 s on 16 vCPUs (AMD EPYC).", "r²SCAN+SOC single point with density of states (26 atoms, 50 k-points, 400-point k-mesh for the density of states): 2.1 min on 16 vCPUs (AMD EPYC).", "Together these used 3.8 vCPU-hours."]}}